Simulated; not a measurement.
{"material": "amorphous Sb₅₀Ge₁₉Se₃₁", "family": "infrared chalcogenide glasses", "design": {"base": "Sb", "second": "Ge", "second_percent": 19, "third": "Se", "third_percent": 31, "fourth": null, "fourth_percent": 0}, "nominal_atomic_percent": {"Ge": 19.0, "Sb": 50.0, "Se": 31.0}, "method": "A learned potential (a NEP) cooled 6 melts of about 100 atoms (starting temperature 1200 K) at 0.7 K/ps, under 0.3 GPa, and another, PET-MAD, annealed them. r²SCAN+rVV10 then relaxed each glass's atoms and volume at 0 K. The melts were cooled under a load, which was chosen to bring six trial glasses near their measured densities. So fast a quench leaves more disorder than a real glass has, and the composition may really crystallise or unmix. The cells were relaxed in r²SCAN+rVV10 at one k-point, without spin, first by VASP and then more tightly by our DFT code, which moved a cell's atoms by up to 0.26 Å. The density, the neighbours, the spectrum and HSE06's levels are our DFT code's, of the cells as it left them. The moduli, the formation energy and any dielectric constant are VASP's, of the cells as VASP had left them. A cell counts as relaxed if no force is over 0.15 eV/Å. A learned potential proposes how the ions follow a strain or a field, and directions in which it slides are pinned. That can leave one cell's modulus a fifth too high. The moduli are Voigt's averages, an upper bound. Neighbours are counted within 0.4 Å of the sum of their covalent radii but not across four-membered rings, and their means are over the atoms. The mean bond length averages each kind of bond's median. The formation energy is from the elements' crystals and molecules, whose runs had their own cutoff and k-meshes, with no correction. The electrons' responses are plain r²SCAN's. The spectrum is our DFT code's, of independent electrons on a 2×2×2 mesh, with the empty bands raised by HSE06's shift. Tauc's line is fitted where α is 100,000 to 400,000 per cm. The index is at 1550 nm, from that spectrum alone. The index leaves out the defects' absorption, below the Tauc gap or under 0.25 eV in r²SCAN. A nearly gapless cell's index can be a fifth from the others'. In plain r²SCAN the mean gap of the cells is 0.39 eV at Γ, but 0.13 eV on the spectrum's mesh, so a gap at Γ can overstate a cell's band gap.", "check_against_measurements": {"summary": "Against measurements on chalcogenide films and glasses, this method's mean error, and its root-mean-square error in a change, were: density 3% low and 4% (32 cases, and 1 with no value); Young's modulus 14% low and 20% (32 cases); index 7% high and 11% (18 cases); dielectric constant κ 4% high and 24% (8 cases, and 2 with no value); Tauc gap 22% low and 29% (27 cases). Over amorphous materials of all sorts, they were 1% high and 2% for 50 bond lengths, and 1% high and 13% for 53 coordination numbers. Between like materials the Tauc gap did no better than predicting no change. There were too few cases to judge dielectric constant κ. No formation energy or thermal conductivity was compared. The check didn't have our DFT code's relaxation, spectra and levels, so the errors with those are untested.", "properties": {"density": {"bar": "met", "least_change_taken_as_resolved": "10%"}, "Young's modulus": {"bar": "missed, with an error in a change of 20%, against a bar of 13% and 44% for predicting no change", "least_change_taken_as_resolved": "22%"}, "refractive index": {"bar": "missed, with an error in a change of 11%, against a bar of 3.5% and 22% for predicting no change", "least_change_taken_as_resolved": "13%"}, "mean bond length": {"bar": "missed, with an error in a change of 2.7% among films, against a bar of 2% and 22% for predicting no change", "least_change_taken_as_resolved": "4%"}, "mean coordination number": {"bar": "missed, with an error in a change of 13% (15% among films), against a bar of 10% and 69% for predicting no change", "least_change_taken_as_resolved": "17%"}}, "failed": {"Tauc gap, between like materials": "an error in a change of 29%, against a bar of 9% and 24% for predicting no change"}}, "density_g_per_cm3": {"mean": 5.569, "standard_error": 0.032, "cells": 6}, "youngs_modulus_gpa": null, "refractive_index": {"mean": 4.965, "standard_error": 0.093, "cells": 6}, "tauc_gap_ev": {"mean": 0.323, "standard_error": 0.064, "cells": 6}, "mean_coordination": {"mean": 2.977, "standard_error": 0.016, "cells": 6}, "mean_bond_length_angstrom": {"mean": 2.689, "standard_error": 0.003, "cells": 6}, "formation_energy_ev_per_atom": {"mean": -0.013, "standard_error": 0.004, "cells": 6}, "reuss_lower_bound_on_youngs_modulus_gpa": null, "neighbours": {"Ge": {"Ge": {"number": 0.491, "median_distance_angstrom": 2.526}, "Sb": {"number": 1.412, "median_distance_angstrom": 2.702}, "Se": {"number": 1.912, "median_distance_angstrom": 2.418}}, "Sb": {"Ge": {"number": 0.537, "median_distance_angstrom": 2.702}, "Sb": {"number": 2.067, "median_distance_angstrom": 2.908}, "Se": {"number": 0.587, "median_distance_angstrom": 2.654}}, "Se": {"Ge": {"number": 1.172, "median_distance_angstrom": 2.418}, "Sb": {"number": 0.946, "median_distance_angstrom": 2.654}}}, "spectrum": {"note": "Near and below the gap it includes the defect states that so fast a quench leaves. There one cell's transition can dominate, and so coarse a mesh can exaggerate it. Points that those lowest transitions dominate are left out.", "photon_energy_ev": [0.8, 1.3, 1.8, 2.3, 2.8, 3.3], "epsilon_2": [11.683, 13.892, 16.921, 17.955, 17.986, 16.863]}, "each_cells_hse06_gap_between_levels_at_gamma_ev": [0.403, 0.694, 0.413, 0.542, 0.695, 0.595], "hse06_shift_of_the_spectrum_ev": 0.229, "each_cells_refractive_index": [4.956, 4.727, 4.732, 5.021, 5.084, 5.329], "notes_on_the_results": {"why_null": "Values of youngs_modulus_gpa and reuss_lower_bound_on_youngs_modulus_gpa that aren't known to be sound are left out.", "remarks": ["Cell 1 gave no response to a field. As VASP had left it, its gap in r²SCAN is under 0.25 eV, which is too narrow for a finite field.", "Cell 3 gave no response to a field. As VASP had left it, its gap in r²SCAN is under 0.25 eV, which is too narrow for a finite field.", "Cell 4 gave no response to a field. As VASP had left it, its gap in r²SCAN is under 0.25 eV, which is too narrow for a finite field.", "HSE06's highest filled and lowest empty levels at Γ may be a defect's.", "HSE06's shift is how much further apart it puts the six levels on each side of the gap, on average, than r²SCAN does.", "Tauc's line is fitted to the cells' mean r²SCAN spectrum of independent electrons, raised by HSE06's shift, where α is 100,000 to 400,000 cm⁻¹.", "The cells that have a spectrum have a mean density of 5.569 g/cm³.", "These cells' mean spectrum absorbs at the index's wavelength (α is about 100,000 cm⁻¹), so that figure is the real part."]}, "run_times": ["melt and quench on a learned NEP in LAMMPS, and an anneal on PET-MAD-S 1.6, 6 runs (100 atoms): 814 to 1,138 s each on 4 vCPUs (AMD EPYC, Intel Xeon).", "r²SCAN+rVV10 relaxation in our DFT code, 6 runs (100 atoms): 107 to 404 s each on 8 vCPUs (AMD EPYC, Intel Xeon).", "r²SCAN optical spectrum and HSE06 levels in our DFT code, 6 runs (100 atoms): 123 to 254 s each on 16 vCPUs (AMD EPYC, Intel Xeon)."]}